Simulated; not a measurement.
{"formula": "Sr4Rh2ZrO9", "space_group": "P321", "property": "spin–orbit splittings at the band edges", "method": {"name": "r²SCAN with spin–orbit coupling", "program": "dft", "known_error": "In our tests on 11 semiconductors with no atom heavier than tellurium, r²SCAN's split-off energies were typically 5% under the measured ones (in Carrier and Wei, arXiv:cond-mat/0403409), while its gaps are usually too narrow, and its spin splittings have had only one test against measurement (Sakano et al., arXiv:1205.3005)."}, "notes": ["The bands, and so the gap, were made self-consistent with spin–orbit coupling, with no atom moved.", "Coordinates of k are in the reciprocal axes of the conventional cell.", "The remaining notes are on the crystal's structure and ground state.", "In our tests on compounds of Rh, Ir, Pd, Pt or Au with oxygen or a halogen, the gap in r²SCAN was typically 30 to 50% narrower than HSE06's, which may itself be too wide."], "structure": {"cell": {"a": 9.701, "c": 8.145}, "sites": [["Sr", "3e", 0.3693, 0, 0], ["Sr", "3f", 0.3209, 0, 0.5], ["Sr", "6g", 0.0367, 0.7003, 0.7469], ["Rh", "2c", 0, 0, 0.3333], ["Rh", "2d", "1/3", "2/3", 0.5703], ["Rh", "2d", "1/3", "2/3", 0.9037], ["Zr", "1a", 0, 0, 0], ["Zr", "2d", "1/3", "2/3", 0.24], ["O", "3f", 0.8431, 0, 0.5], ["O", "6g", 0.0032, 0.1656, 0.1736], ["O", "6g", 0.1611, 0.5155, 0.7369], ["O", "6g", 0.1782, 0.684, 0.0632], ["O", "6g", 0.1867, 0.6935, 0.4114]], "relaxed_in": "r²SCAN", "starting_structure": "a guess, made by putting other elements into another crystal's structure, and relaxing or resizing it with learned potentials"}, "values": {"r²SCAN_gap_without_the_coupling_eV": 2.39, "r²SCAN_gap_with_the_coupling_eV": 2.33, "valence_top_at": "near k = (0, 0.46, 0.46)", "conduction_bottom_at": "near k = (0, 0.46, 0.46)", "valence_spin_splitting_meV": 1, "conduction_spin_splitting_meV": 3, "conduction_spin_splitting_coefficient_α_eV_Å": "under 0.05"}, "ground_state": {"method": "r²SCAN", "program": "dft", "energy_above_hull_meV_per_atom": 0, "magnetic_order": "none"}, "notes_on_the_results": {"notes": ["Without the coupling, neither edge is a threefold level that lies clear of the other bands, so no split-off energy is given.", "Spins at the valence edge: the band's two branches lie 1.1 meV apart. The edge lies 0.165 Å⁻¹ from L, where time reversal makes them meet, and 1.3 meV higher than the band there. That is more than the splitting, so the edge has been moved by something else, and no linear coefficient describes it. Close to L the band's branches part by 2αk, with α of 0.05 eV Å roughly along [0 0 1], under 0.05 roughly along [2 1 0], and next to nothing at right angles to both, which doesn't count as the edge's.", "Spins at the conduction edge: the band's two branches lie 3.0 meV apart. The edge lies 0.045 Å⁻¹ from L, where time reversal makes them meet, and under 1 meV lower than the band there. Near L they have no splitting that is linear in k, or one with a coefficient under 0.05 eV Å. The fit gives about 0.041, which is too small to be resolved here."]}, "run_times": {"this_property": ["r²SCAN+SOC single point with band energies (48 atoms, 18 k-points, with a search for the band edges over many further k-points): 3.8 min on 16 vCPUs (AMD EPYC)."]}}